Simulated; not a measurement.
{"formula": "Pr4NS3Cl3", "space_group": "P6_3mc", "property": "electronic permittivity and Born charges", "method": {"name": "HSE06 perturbation theory, with the ions held, on the structure from r²SCAN", "program": "our DFT code", "known_error": "In our tests of HSE06 on 19 crystals without moments, the electronic permittivity was typically 2% from the measured one, and at worst 35% too low, but no tested crystal had 4f in the core."}, "notes": ["The indices and the reflectance, at normal incidence, hold well below the gap and above the vibrations, and the polarisability is by Clausius and Mossotti's relation. A single permittivity is a mean over directions, and the single index and the reflectance follow from the mean electronic permittivity. The principal indices are listed lowest first, and the birefringence is their spread.", "Tensors have x along a and y in the plane of a and b, and a Born tensor is that of the atom at its site's listed position, with a row for each direction of the field. An element's sites are numbered in the structure's order.", "The structure's stability wasn't tested in HSE06.", "The remaining notes are on the crystal's structure and ground state.", "Pr is calculated as trivalent, with its 4f electrons held in the core, so their moment and levels are left out. Its PAW file is pslibrary's, regenerated with an added f projector that was set by agreement with VASP.", "The gap in r²SCAN is usually too narrow, but the 4f levels that are left out, above all Pr's and Tb's, can really lie inside a wide gap, and make the real one narrower still."], "caution": "Some of these results are doubtful; see the notes after them.", "structure": {"cell": {"a": 9.407, "c": 6.938}, "sites": [["Pr", "2b", "1/3", "2/3", 0], ["Pr", "6c", 0.2014, 0.7986, 0.4639], ["N", "2b", "1/3", "2/3", 0.3438], ["S", "6c", 0.4682, 0.5318, 0.743], ["Cl", "6c", 0.1312, 0.8688, 0.0729]], "relaxed_in": "r²SCAN", "starting_structure": "a measured one from the Crystallography Open Database"}, "values": {"electronic_permittivity": 5.06, "refractive_index": 2.25, "principal_refractive_indices": [2.219, 2.219, 2.31], "birefringence": 0.091, "reflectance_below_the_gap": 0.148, "electronic_polarisability_Å3_per_formula_unit": 36.5, "electronic_permittivity_tensor": [[4.92, 0, 0], [0, 4.92, 0], [0, 0, 5.34]], "born_charges_e": [{"site": "Pr1", "mean": 3.99, "tensor": [[3.31, 0, 0], [0, 3.31, 0], [0, 0, 5.36]]}, {"site": "Pr2", "mean": 3.91, "tensor": [[3.81, 0.23, -0.22], [0.23, 4.07, 0.13], [-0.11, 0.06, 3.84]]}, {"site": "N", "mean": -3.79, "tensor": [[-3.6, 0, 0], [0, -3.6, 0], [0, 0, -4.16]]}, {"site": "S", "mean": -2.46, "tensor": [[-2.51, 0.42, -0.27], [0.42, -2.02, 0.15], [-0.15, 0.08, -2.87]]}, {"site": "Cl", "mean": -1.51, "tensor": [[-1.31, -0.46, -0.18], [-0.46, -1.84, 0.1], [-0.12, 0.07, -1.38]]}]}, "ground_state": {"method": "r²SCAN", "program": "our DFT code", "energy_above_hull_meV_per_atom": 0, "magnetic_order_without_4f_moments": "none"}, "notes_on_the_results": {"notes": ["The field's k-mesh was a little too coarse. So HSE06's response is corrected by two thirds of the change that r²SCAN shows from that mesh to a converged one, since HSE06's electronic permittivity changed by about that share in our tests. Uncorrected, the mean electronic permittivity is 5.02."]}, "run_times": {"this_property": ["Our DFT code, HSE06 single point (22 atoms, 12 k-points): 78 s on 16 vCPUs (Intel Xeon).", "Our DFT code, HSE06 DFPT permittivity and Born charges with their ground state (22 atoms, 12 k-points): 13 min on 32 vCPUs (Intel Xeon).", "Our DFT code, r²SCAN DFPT permittivity and Born charges with their ground state, 2 runs (22 atoms): 67 s (12 k-points) and 4.9 min (36 k-points, 6×6×6 k-mesh for the field's response in a reduced basis) on 16 vCPUs.", "Together these used 9.1 vCPU-hours."]}}